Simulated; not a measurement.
{"series": "on β-Si₃N₄(0001) with 6.0 NH₂ and 6.0 NH per nm²: first MEt₃ binds at N–H and loses Et as C₂H₆; and in this step NH₃ replaces the grafted group's Et with NH₂, releasing C₂H₆", "what_changes": "the central atom M", "about": "These values are gathered from the members' own records, and the series may have further members that aren't given here. A pair of members is compared in the methods that have both. The methods disagree on it if two put it in opposite orders, each by more than any stated margin, and it's otherwise too close to tell if one is within that margin. Signs are counted likewise. A percentage is null where the mean size is within the margin. Agreement between methods doesn't show that they're right.", "quantities": [{"quantity": "the barrier from the lowest earlier minimum on the surface to the saddle, in eV"}, {"quantity": "the largest rise on the whole way from the reactants to the products, any desorption included, in eV"}, {"quantity": "the saddle's energy from the gas, in eV"}, {"quantity": "the adsorption energy, in eV", "methods_and_checks": ["Plane-wave PAW DFT on slabs in the DFT code, with no zero-point terms. A learned potential proposed the structures, r²SCAN+rVV10 converged them, and any other method is a single point on those. This sort of step missed our check against measurements. Against 4 measured apparent activation energies, of silanes with silica's OH and of water with Al–CH₃, with zero-point terms added, r²SCAN+rVV10 was off by 0.27 eV on average (31% of their mean size), and too low in 2. On the same structures the error was 0.26 eV (30%) in HSE06-D3(BJ), 0.28 eV (33%) in rev-vdW-DF2, 0.48 eV (56%) in RPBE. Of 5 differences over 0.3 eV between those cases, r²SCAN+rVV10 had the right sign in 3, and was off by 0.45 eV (55%) on average. One reference was measured in supercritical CO₂, and one is our slope through two measured rates. No barrier of a metal precursor, or on a nitride, was checked. As a rough test of energies, one molecule's ligand exchanges in r²SCAN+rVV10 released this share of a whole cycle's measured heat, which includes the film's condensation: 72% for Al₂O₃. RPBE has no dispersion term, so can put a state that dispersion binds, as it does a large adsorbed molecule, far too high. The methods' agreement is therefore also counted without it."], "members": [{"member": "Al", "note": "Its own record lists a doubt.", "r²SCAN+rVV10": -0.35, "HSE06-D3(BJ)": -0.34, "rev-vdW-DF2": -0.31, "RPBE": 0.0, "ωB97M-V": -0.34}, {"member": "Ga", "r²SCAN+rVV10": -0.44, "HSE06-D3(BJ)": -0.44, "rev-vdW-DF2": -0.41, "RPBE": -0.1, "ωB97M-V": -0.42}], "agreement": {"margin": 0.03, "all methods but RPBE": {"on_each_member's_sign": {"agree": 2, "disagree": 0}, "on_each_pair's_order": {"agree": 1, "disagree": 0}}, "all methods": {"on_each_member's_sign": {"agree": 1, "disagree": 0, "too_close_to_tell": 1}, "on_each_pair's_order": {"agree": 1, "disagree": 0}}, "HSE06-D3(BJ) against r²SCAN+rVV10": {"on_each_member's_sign": {"agree": 2, "disagree": 0}, "on_each_pair's_order": {"agree": 1, "disagree": 0}, "mean_difference": 0.005, "mean_absolute_difference_as_percent_of_the_mean_size": 1.3, "mean_absolute_difference_in_changes_between_members_as_percent_of_their_mean_size": 11.1}, "rev-vdW-DF2 against r²SCAN+rVV10": {"on_each_member's_sign": {"agree": 2, "disagree": 0}, "on_each_pair's_order": {"agree": 1, "disagree": 0}, "mean_difference": 0.035, "mean_absolute_difference_as_percent_of_the_mean_size": 8.9, "mean_absolute_difference_in_changes_between_members_as_percent_of_their_mean_size": 11.1}, "ωB97M-V against r²SCAN+rVV10": {"on_each_member's_sign": {"agree": 2, "disagree": 0}, "on_each_pair's_order": {"agree": 1, "disagree": 0}, "mean_difference": 0.015, "mean_absolute_difference_as_percent_of_the_mean_size": 3.8, "mean_absolute_difference_in_changes_between_members_as_percent_of_their_mean_size": 11.1}, "RPBE against r²SCAN+rVV10": {"on_each_member's_sign": {"agree": 1, "disagree": 0, "too_close_to_tell": 1}, "on_each_pair's_order": {"agree": 1, "disagree": 0}, "mean_difference": 0.345, "mean_absolute_difference_as_percent_of_the_mean_size": 87.3, "mean_absolute_difference_in_changes_between_members_as_percent_of_their_mean_size": 11.1}}}, {"quantity": "the reaction energy, in eV", "methods_and_checks": ["Plane-wave PAW DFT on slabs in the DFT code, with no zero-point terms. A learned potential proposed the structures, r²SCAN+rVV10 converged them, and any other method is a single point on those. This sort of step missed our check against measurements. Against 4 measured apparent activation energies, of silanes with silica's OH and of water with Al–CH₃, with zero-point terms added, r²SCAN+rVV10 was off by 0.27 eV on average (31% of their mean size), and too low in 2. On the same structures the error was 0.26 eV (30%) in HSE06-D3(BJ), 0.28 eV (33%) in rev-vdW-DF2, 0.48 eV (56%) in RPBE. Of 5 differences over 0.3 eV between those cases, r²SCAN+rVV10 had the right sign in 3, and was off by 0.45 eV (55%) on average. One reference was measured in supercritical CO₂, and one is our slope through two measured rates. No barrier of a metal precursor, or on a nitride, was checked. As a rough test of energies, one molecule's ligand exchanges in r²SCAN+rVV10 released this share of a whole cycle's measured heat, which includes the film's condensation: 72% for Al₂O₃. RPBE has no dispersion term, so can put a state that dispersion binds, as it does a large adsorbed molecule, far too high. The methods' agreement is therefore also counted without it."], "members": [{"member": "Al", "note": "Its own record lists a doubt.", "r²SCAN+rVV10": -1.25, "HSE06-D3(BJ)": -1.18, "rev-vdW-DF2": -1.21, "RPBE": -1.44, "ωB97M-V": -1.17}, {"member": "Ga", "r²SCAN+rVV10": -0.82, "HSE06-D3(BJ)": -0.79, "rev-vdW-DF2": -0.78, "RPBE": -1.0, "ωB97M-V": -0.72}], "agreement": {"margin": 0.03, "all methods but RPBE": {"on_each_member's_sign": {"agree": 2, "disagree": 0}, "on_each_pair's_order": {"agree": 1, "disagree": 0}}, "all methods": {"on_each_member's_sign": {"agree": 2, "disagree": 0}, "on_each_pair's_order": {"agree": 1, "disagree": 0}}, "HSE06-D3(BJ) against r²SCAN+rVV10": {"on_each_member's_sign": {"agree": 2, "disagree": 0}, "on_each_pair's_order": {"agree": 1, "disagree": 0}, "mean_difference": 0.05, "mean_absolute_difference_as_percent_of_the_mean_size": 4.8, "mean_absolute_difference_in_changes_between_members_as_percent_of_their_mean_size": 9.3}, "rev-vdW-DF2 against r²SCAN+rVV10": {"on_each_member's_sign": {"agree": 2, "disagree": 0}, "on_each_pair's_order": {"agree": 1, "disagree": 0}, "mean_difference": 0.04, "mean_absolute_difference_as_percent_of_the_mean_size": 3.9, "mean_absolute_difference_in_changes_between_members_as_percent_of_their_mean_size": 0.0}, "ωB97M-V against r²SCAN+rVV10": {"on_each_member's_sign": {"agree": 2, "disagree": 0}, "on_each_pair's_order": {"agree": 1, "disagree": 0}, "mean_difference": 0.09, "mean_absolute_difference_as_percent_of_the_mean_size": 8.7, "mean_absolute_difference_in_changes_between_members_as_percent_of_their_mean_size": 4.7}, "RPBE against r²SCAN+rVV10": {"on_each_member's_sign": {"agree": 2, "disagree": 0}, "on_each_pair's_order": {"agree": 1, "disagree": 0}, "mean_difference": -0.185, "mean_absolute_difference_as_percent_of_the_mean_size": 17.9, "mean_absolute_difference_in_changes_between_members_as_percent_of_their_mean_size": 2.3}}}]}